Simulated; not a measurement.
{"formula": "Ca2Mn3CuGe4", "space_group": "P-4m2", "property": "electric field gradients and quadrupole couplings", "method": {"name": "r²SCAN", "program": "dft", "known_error": "In our tests on 74 crystals, none a known magnet or with a U, 83 quadrupole couplings lay typically 10% from the measured ones, but small ones can be far off, and in four salts with nearly degenerate d orbitals Fe's Mössbauer splittings were mostly 1.6 to 3 times too large."}, "notes": ["The gradients are for atoms at rest. Vzz is the tensor's principal value of largest size. A coupling is the size of eQVzz/h, for the isotope's tabulated quadrupole moment Q (Stone, IAEA, INDC(NDS)-0833, 2021). A site's number counts its element's sites in the structure's order.", "The gradients are those of the magnetic state, whose order, uneven filling of the orbitals or slight distortion can give a site a gradient or an asymmetry that the structure's symmetry forbids. Where it makes a site's atoms differ, the largest is given. An NQR line leaves out the hyperfine field of that order, which would split it.", "The remaining notes are on the crystal's structure and ground state.", "r²SCAN can give a metal moments that are too large, or that the real one lacks, and can choose the wrong order."], "caution": "Some of these results are doubtful; see the notes after them.", "values": {"sites": {"Ca": {"Vzz_1e21_V_per_m2": -0.35, "asymmetry": 0.62, "isotope": "43Ca", "quadrupole_coupling_size_MHz": 0.342, "highest_NQR_line_MHz": 0.07}, "Mn1": {"Vzz_1e21_V_per_m2": 0.65, "asymmetry": 0.0, "isotope": "55Mn", "quadrupole_coupling_size_MHz": 5.17, "highest_NQR_line_MHz": 1.55}, "Mn2": {"Vzz_1e21_V_per_m2": 0.68, "asymmetry": 0.0, "isotope": "55Mn", "quadrupole_coupling_size_MHz": 5.41, "highest_NQR_line_MHz": 1.62}, "Mn3": {"Vzz_1e21_V_per_m2": -0.52, "asymmetry": 0.0, "isotope": "55Mn", "quadrupole_coupling_size_MHz": 4.11, "highest_NQR_line_MHz": 1.23}, "Cu": {"Vzz_1e21_V_per_m2": 0.25, "asymmetry": 0.0, "Vzz_axis": "along c", "isotope": "63Cu", "quadrupole_coupling_size_MHz": 1.33, "highest_NQR_line_MHz": 0.664}, "Ge1": {"Vzz_1e21_V_per_m2": 8.86, "asymmetry": 0.91, "isotope": "73Ge", "quadrupole_coupling_size_MHz": 42.0, "highest_NQR_line_MHz": 6.51}, "Ge2": {"Vzz_1e21_V_per_m2": 8.72, "asymmetry": 0.13, "isotope": "73Ge", "quadrupole_coupling_size_MHz": 41.3, "highest_NQR_line_MHz": 6.88}}}, "structure": {"cell": {"a": 4.166, "c": 10.684}, "sites": [["Ca", "2g", 0, 0.5, 0.2546], ["Mn", "1a", 0, 0, 0], ["Mn", "1b", 0.5, 0.5, 0], ["Mn", "1c", 0.5, 0.5, 0.5], ["Cu", "1d", 0, 0, 0.5], ["Ge", "2g", 0, 0.5, 0.6274], ["Ge", "2g", 0, 0.5, 0.8641]], "relaxed_in": "r²SCAN", "starting_structure": "a calculated one, made by putting other elements into a structure from the Materials Project or the Crystallography Open Database and relaxing it with the learned potential PET-OMat"}, "ground_state": {"method": "r²SCAN", "program": "dft", "energy_above_hull_meV_per_atom": 6, "magnetic_order": "ferrimagnetic"}, "notes_on_the_results": {"notes": ["By Löwdin's projections, Cu's d orbitals hold 9.72 electrons, and dxy + dx²−y² − (dxz + dyz)/2 − dz² is −0.01, with z along the axis of Vzz. These counts move charge from anions to cations, so they compare only between sites with like neighbours, and to about 0.03 electron. A positive imbalance makes Vzz more positive, but uneven p orbitals, which aren't counted, often outweigh it.", "At Ca, Mn1, Mn2, Mn3, Ge1 and Ge2, a coarser mesh of k-points may change the gradient by up to a quarter, or by 0.04 × 10²¹ V/m² where it is small.", "Where the asymmetry is near 1, Vzz's sign and axis say little."]}, "run_times": {"this_property": ["r²SCAN single point with electric field gradients, 2 runs (10 atoms, spin-polarised): 49 s (968 k-points) and 99 s (2,250 k-points) on 16 vCPUs (AMD EPYC).", "r²SCAN single point (10 atoms, 486 k-points, spin-polarised): 39 s on 16 vCPUs (AMD EPYC).", "Together these used 50 vCPU-minutes."]}}